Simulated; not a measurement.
{"formula": "Hg2GeSe4", "space_group": "I-4", "property": "electronic permittivity and Born charges", "method": {"name": "HSE06 perturbation theory, with the ions held, on the structure from r²SCAN+rVV10", "program": "dft", "known_error": "In our tests of HSE06 on 19 crystals without moments, the electronic permittivity was typically 2% from the measured one, and at worst 35% too low."}, "notes": ["The indices and the reflectance, at normal incidence, hold well below the gap and above the vibrations, and the polarisability is by Clausius and Mossotti's relation. A single permittivity is a mean over directions, and the single index and the reflectance follow from the mean electronic permittivity. The principal indices are listed lowest first, and the birefringence is their spread.", "Tensors have x along a and y in the plane of a and b, and a Born tensor is that of the atom at its site's listed position, with a row for each direction of the field. An element's sites are numbered in the structure's order.", "The structure's stability wasn't tested in HSE06.", "The values leave out spin–orbit coupling.", "The remaining notes are on the crystal's structure and ground state.", "Without spin–orbit coupling, a narrow gap in r²SCAN+rVV10 of a compound of Sb, Te, Hg or Tl can be too wide as well as too narrow.", "With spin–orbit coupling a gap in r²SCAN+rVV10 is usually too narrow, so it needn't be nearer the real one than the gap without."], "caution": "Some of these results are doubtful; see the notes after them.", "structure": {"cell": {"a": 5.723, "c": 11.285}, "sites": [["Hg", "2a", 0, 0, 0], ["Hg", "2c", 0, 0.5, 0.25], ["Ge", "2b", 0, 0, 0.5], ["Se", "8g", 0.1909, 0.2611, 0.632]], "relaxed_in": "r²SCAN+rVV10", "starting_structure": "a measured one from the Crystallography Open Database"}, "values": {"electronic_permittivity": 8.5, "refractive_index": 2.92, "principal_refractive_indices": [2.856, 2.945, 2.945], "birefringence": 0.09, "reflectance_below_the_gap": 0.239, "electronic_polarisability_Å3_per_formula_unit": 31.5, "electronic_permittivity_tensor": [[8.67, 0, 0], [0, 8.67, 0], [0, 0, 8.15]], "born_charges_e": [{"site": "Hg1", "mean": 2.75, "tensor": [[3.03, -0.49, 0], [0.49, 3.03, 0], [0, 0, 2.2]]}, {"site": "Hg2", "mean": 2.71, "tensor": [[2.55, -0.01, 0], [0.01, 2.55, 0], [0, 0, 3.02]]}, {"site": "Ge", "mean": 2.79, "tensor": [[2.82, 1.01, 0], [-1.01, 2.82, 0], [0, 0, 2.74]]}, {"site": "Se", "mean": -2.06, "tensor": [[-2.32, -0.77, -0.46], [-0.51, -1.87, 0.33], [-0.27, 0.28, -1.99]]}]}, "ground_state": {"method": "r²SCAN+rVV10", "program": "dft", "energy_above_hull_meV_per_atom": 0, "magnetic_order": "none"}, "notes_on_the_results": {"notes": ["Where the gap without exact exchange is narrow or closed, as it is here, HSE06's electronic permittivity can be far off.", "The remaining notes are on the crystal's structure and ground state.", "An estimate puts this formula's other structure higher. It rests on a stored DFT result in the DFT code's r²SCAN, shifted by a fit to the scale of the DFT code's r²SCAN+rVV10. Only the shift depends on a structure that a learned potential relaxed."]}, "run_times": {"this_property": ["HSE06 single point (7 atoms, 4×4×4 k-mesh): 22 s on 16 vCPUs (AMD EPYC).", "HSE06 DFPT permittivity and Born charges with their ground state (7 atoms, 4×4×4 k-mesh, 8×8×8 non-uniform k-mesh for the field's response in a reduced basis, 3×3×3 k-mesh for the exact exchange in that response): 14 min on 32 vCPUs (AMD EPYC).", "Together these used 7.5 vCPU-hours."]}}